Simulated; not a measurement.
{"formula": "LaAgAl2Si", "space_group": "Imm2", "property": "orbital make-up of the electronic states", "method": {"name": "r²SCAN, with Löwdin's projections of the states", "program": "our DFT code", "known_error": "In our tests on 61 crystals, our DFT code and VASP agreed within 0.05 eV on a centre and 1 point on a share nine times in ten, but another choice of orbitals often changes a share by 10 to 60% of itself, and typically moves a centre by 0.1 eV, or by 0.3 for an early metal's d and 0.7 for a metal's p."}, "notes": ["Our DFT code projects the states on free atoms' orbitals, made orthogonal by Löwdin's method, and our own script averages over energy, so counts and shares are approximate.", "A shell's centre is the mean energy of the middle 80% of its filled states, over all its element's atoms, and its marks are the means around their 10% and 90% points. Its count includes its share of the bonds, so a formally empty shell has one too.", "Energies are from the Fermi level, and states are counted down to −12 eV, or −17 for La 5d, Al 3p and Si 3p. A shell may have gaps between its marks, so its centre is a mean and needn't be a level. Weight in a distant band can pull a mark far out, and the centre too.", "Densities of states are of both spins, and are converged to about 5%, except beside narrow peaks and in dips. Those at the Fermi level are averaged over about 0.1 eV, so beside a steep edge they take in its tail.", "The rest of the states lies in shells that aren't named, such as most elements' outer s, or in no orbital, as between the atoms. Most metals' empty p shells aren't projected on, so their neighbours' counts and shares take in part of that weight.", "The d shell of La is wide enough to take in part of the neighbours' states, so its weight in the filled states and at the Fermi level can be too high.", "The f shell of La is empty in the free atom, so its count is mixed in from other states, and its weight in the filled states and at the Fermi level depends much on the projection."], "values": {"filled_shells": {"La 5d": {"electrons_per_atom": 2.3, "centre_eV": -2.74, "lower_mark_eV": -7.4, "upper_mark_eV": -0.6}, "La 4f": {"electrons_per_atom": 0.2, "centre_eV": -2.01, "lower_mark_eV": -5.7, "upper_mark_eV": -0.2}, "Ag 4d": {"electrons_per_atom": 9.7, "centre_eV": -6.05, "lower_mark_eV": -6.9, "upper_mark_eV": -4.7}, "Al 3p": {"electrons_per_atom": 2.2, "centre_eV": -3.7, "lower_mark_eV": -8.1, "upper_mark_eV": -1.1}, "Si 3p": {"electrons_per_atom": 3.0, "centre_eV": -3.64, "lower_mark_eV": -6.8, "upper_mark_eV": -1.5}}, "states_at_the_fermi_level_per_eV_per_atom": 0.27, "mean_states_per_eV_per_atom_in_ranges_from_the_fermi_level": {"−1.5 to 0 eV": 0.27, "−0.3 to 0 eV": 0.2, "0 to 0.3 eV": 0.48, "0 to 1.5 eV": 0.63}, "shares_at_the_fermi_level_percent": {"La 5d": 31, "Al 3p": 22, "Si 3p": 13, "La 4f": 10, "Ag 4d": 4, "the rest": 21}, "states_at_the_fermi_level_per_eV_per_atom_of_its_element": {"La 5d": 0.42, "La 4f": 0.14, "Ag 4d": 0.053, "Al 3p": 0.15, "Si 3p": 0.17}}, "structure": {"cell": {"a": 4.261, "b": 4.337, "c": 10.921}, "sites": [["La", "2a", 0, 0, 0], ["Ag", "2b", 0, 0.5, 0.2538], ["Al", "2a", 0, 0, 0.619], ["Al", "2b", 0, 0.5, 0.7569], ["Si", "2a", 0, 0, 0.3939]], "relaxed_in": "r²SCAN", "starting_structure": "a calculated one from the Alexandria database"}, "ground_state": {"method": "r²SCAN", "program": "our DFT code", "energy_above_hull_meV_per_atom": 29, "magnetic_order": "none"}, "notes_on_the_results": {"notes": ["Within 1.5 eV of the Fermi level the density of states, per eV and atom and averaged over about 0.1 eV, is highest (0.94) at +1.45 eV. Within 1.5 eV of the Fermi level it is lowest (0.19) at −0.10 eV.", "The remaining notes are on the crystal's structure and ground state.", "The crystal lies 29 meV per atom above another structure of this formula, one built by analogy with a form of LaPtAl₂Si, in space group I4mm."]}, "run_times": {"this_property": ["Our DFT code, r²SCAN single point with density of states (5 atoms, 9×9×9 k-mesh, 17×17×17 k-mesh for the density of states): 14 s on 16 vCPUs (AMD EPYC)."]}}